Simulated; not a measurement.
{"step": "SiF2CH3* → CH3* + SiF2*", "face": "CoSi₂(110)", "about": "Part of a network of reactions for the thermal atomic layer deposition of CoSi2 on itself. The slab was cut from the crystal at rev-vdW-DF2's lattice (a = 5.349 Å), and is 7.6 Å thick, with its lowest 60% of atoms held and Co and Si outermost. In rev-vdW-DF2 its surface energy is 16% above that of the lowest face that was tried, (111), at chemical potentials midway between those of the film's equilibria with its two neighbouring solids. In rev-vdW-DF2's tests of this slab with Cl, CO and an adatom, a finer k-mesh than the energies' moved an energy of adsorption by up to 0.03 eV (1.8%), a wider cell (where the site was the same) by 0.02 eV (1.3%), and more held layers by 0.03 eV (1.8%), where the percentages are of those energies' mean size.", "method": "Plane-wave PAW DFT in our DFT code. rev-vdW-DF2 made the structures and vibrations, from starts that learned potentials proposed, and r²SCAN+rVV10, optB88-vdW and RPBE are single points on those structures. optB88-vdW is close kin to rev-vdW-DF2, so their agreement shows little, and RPBE has no dispersion, so it binds large fragments too weakly. A star marks what is adsorbed. Each fragment is alone in its cell on a clean face, where a film that grows is crowded and rough. Energies are electronic, with no zero-point energy unless they say so. The slab is Co30Si60, with its lowest 54 atoms held, in a cell of 1.21 nm² by 25 Å, with a dipole correction. Its k-mesh is 2×2 shifted for structures and 3×3 shifted for energies, which are extrapolated from a Gaussian smearing of 0.2 eV. Each energy had a search for lower electronic states. rev-vdW-DF2's also tested for a magnet, and the other methods have spin only where it found one. Wavenumbers are with the slab held still, so by the reduced mass the stretch of a bond to one of its atoms is too low, by up to about half where that atom is much the lighter. Reactants and products are each at their lowest found, and apart, from runs that aren't among those timed here. Atoms count as bonded within 1.22 times the sum of their covalent radii plus 0.1 Å, and hollows of different stacking aren't told apart.", "search": "The learned potential PET-MAD began 18 scans and 40 guesses with the bonds half made, and refined the lowest, which it also tried at 24 other places. Another learned potential climbed from 32 copies of the lowest tops. DFT tried 2 of the lowest paths, and a lower one may exist. Moves between sites and conformers are taken to be faster than the step. One calculator jumped between all these structures, which is the likely cause of any warning on its trajectory's energy.", "known_errors": ["Against 15 barriers of small molecules on Ru, Rh, Ir and NiAl, derived from measurements (three are those of functionals that match molecular beams, one of them RPBE), the mean absolute error was 0.41 eV (46% of the mean size) in rev-vdW-DF2, 0.50 (55%) in r²SCAN+rVV10, 0.35 (39%) in optB88-vdW and 0.16 (18%) in RPBE. On average rev-vdW-DF2 put the 7 from the gas 0.56 eV (77%) too low, the 5 splittings on the surface 0.29 eV (31%) too low and the 3 recombinations 0.28 eV (22%) too high. In rev-vdW-DF2, 29 differences between them of over 0.2 eV (0.87 on average) were 58% off, and 86% had the right sign. So rev-vdW-DF2 missed our pass mark (0.2 eV and 25%, with differences under 50% off and 85% right in sign). RPBE met it. Trends between faces are barely tested. No measured case had a halogen, a precursor or a large ligand, or was on Mo or a silicide.", "A random 162 steps were searched again on PET-MAD alone, about three times as hard and from another seed. In rev-vdW-DF2 its top was over 0.1 eV lower (about 14% of a typical barrier) in 24, and that much higher in 11. Only 10 of the lower ones were converged saddles that lead to the products, and those were at most 0.5 eV lower.", "As a test of the program alone, VASP made r²SCAN+rVV10 single points on the same structures for 1099 steps of smaller fragments without spin. Its barriers differed from our DFT code's by a mean 0.004 eV (0.6% of their mean size), and by at most 0.03."], "outcome": "The top is a saddle that was converged on DFT's forces, with a negative curvature along its mode. DFT relaxations from its two sides gave the structures before and after it. Those could stop at 0.05 eV/Å, so either may be a shelf and no true minimum.", "top_above_the_reactants_eV": {"rev-vdW-DF2": 0.8, "r²SCAN+rVV10": 0.72, "optB88-vdW": 0.89, "RPBE": 0.97, "range": "0.25 eV, 30% of their mean size (0.17 eV without RPBE)"}, "reaction_energy_eV": {"rev-vdW-DF2": 0.27, "r²SCAN+rVV10": 0.24, "optB88-vdW": 0.29, "RPBE": 0.36, "range": "0.12 eV, 41% of their mean size (0.05 eV without RPBE)", "signs": "agree"}, "rates": {"about": "By transition-state theory, at kT/h over the highest in free energy of the top and the two sides, with no tunnelling, diffusion or count of equivalent paths. Where two fragments meet, a constant is per site, and is to be multiplied by both coverages. The adsorbate's atoms vibrate harmonically on a rigid slab, with imaginary modes and those under 50 cm⁻¹ raised to that, which understates the entropy of what is loosely bound.", "°C": [200, 300, 400], "forward": {"rev-vdW-DF2_zero_point_change_to_the_top_eV": -0.03, "rev-vdW-DF2_prefactor_over_the_top_at_300_°C_per_s": "7.6e+11", "log10_rate_constant_per_s": {"rev-vdW-DF2": [3.6, 5.1, 6.1], "r²SCAN+rVV10": [4.5, 5.8, 6.7], "optB88-vdW": [2.7, 4.4, 5.5], "RPBE": [1.9, 3.6, 4.9], "range": [2.6, 2.2, 1.8], "range_without_RPBE": [1.8, 1.4, 1.2]}}, "backward": {"rev-vdW-DF2_zero_point_change_to_the_top_eV": -0.01, "rev-vdW-DF2_prefactor_over_the_top_at_300_°C_per_s": "1.2e+12", "log10_rate_constant_per_s": {"rev-vdW-DF2": [6.6, 7.5, 8.2], "r²SCAN+rVV10": [7.1, 8.0, 8.6], "optB88-vdW": [5.9, 7.0, 7.8], "RPBE": [5.8, 6.9, 7.7], "range": [1.3, 1.1, 0.9], "range_without_RPBE": [1.2, 1.0, 0.8]}}}, "in_rev-vdW-DF2": {"apart": {"SiF2CH3*": "Si to 1 Co", "CH3*": "C to 1 Si", "SiF2*": "Si to 1 Co and 1 Si"}, "along_the_path": {"before": {"eV_against_the_top_on_the_structures_mesh": -0.79, "parting_C1–Si5_Å": 1.87, "bonded": "Si to 1 Co"}, "top": {"eV_against_the_top_on_the_structures_mesh": 0.0, "parting_C1–Si5_Å": 2.17, "bonded": "C to 1 Si; Si to 1 Co and 1 Si"}, "after": {"eV_against_the_top_on_the_structures_mesh": -0.59, "parting_C1–Si5_Å": 3.94, "bonded": "C to 1 Si; Si to 1 Co and 1 Si"}}, "at_the_top": {"bonds_to_the_slab_Å": {"C1–Si(s)": [2.19], "Si5–Co(s)": [2.17], "Si5–Si(s)": [2.53]}, "own_bonds_Å": {"C1–H2": 1.1, "C1–H3": 1.1, "C1–H4": 1.11, "C1–Si5": 2.17, "Si5–F6": 1.62, "Si5–F7": 1.61}, "bader_charge_e": -0.22, "bader_charges_e": {"C1": -0.76, "H2": 0.06, "H3": 0.06, "H4": 0.07, "Si5": 2.07, "F6": -0.87, "F7": -0.85}, "work_function_eV": {"clean": 5.09, "with_it": 5.09}, "d_band_centre_of_the_bonded_atoms_when_clean_eV": -1.17, "largest_move_of_a_slab_atom_Å": 0.21, "wavenumbers_cm-1": "173i 40 97 112 161 194 237 270 312 370 395 625 695 802 851 1210 1358 1379 2883 2928 3023", "structure_Å": "C1 0.00 0.00 2.13; H2 0.95 -0.42 1.75; H3 -0.59 -0.81 2.58; H4 0.36 0.69 2.92; Si5 -1.46 1.59 1.96; F6 -0.51 2.78 2.52; F7 -2.24 1.11 3.27; Si(s) -0.63 0.17 0.04; Co(s) -2.42 1.62 0.01"}}, "run_times": ["a search for a fragment's poses with the learned potential PET-MAD (97 atoms): 533 s on 16 vCPUs (Intel Xeon).", "a search for a step's saddles with the learned potential PET-MAD (97 atoms): 1,575 s on 16 vCPUs (AMD EPYC).", "rev-vdW-DF2 search for a saddle and its ends in our DFT code, with the learned potential PET-MAD choosing the steps (97 atoms): 932 s on 16 vCPUs (Intel Xeon).", "rev-vdW-DF2 relaxation of a slab in our DFT code (90 atoms): 25 s on 16 vCPUs (AMD EPYC).", "rev-vdW-DF2 single point on a slab in our DFT code, with a search for lower electronic states, 3 runs (90 to 97 atoms): 59 to 470 s each on 16 vCPUs (AMD EPYC, Intel Xeon).", "r²SCAN+rVV10 single point on a slab in our DFT code, with a search for lower electronic states, 2 runs (90 to 97 atoms): 132 to 586 s each on 16 vCPUs (AMD EPYC, Intel Xeon).", "optB88-vdW single point on a slab in our DFT code, with a search for lower electronic states, 2 runs (90 to 97 atoms): 55 to 154 s each on 16 vCPUs (AMD EPYC, Intel Xeon).", "RPBE single point on a slab in our DFT code, with a search for lower electronic states, 2 runs (90 to 97 atoms): 38 to 83 s each on 16 vCPUs (AMD EPYC).", "searches for saddles and their ends with a learned potential, and not DFT (97 atoms): 29 s on one shared H100.", "rev-vdW-DF2 force constants of an adsorbate by finite differences in our DFT code, 2 runs (97 atoms): 297 to 446 s each on 16 vCPUs (AMD EPYC, Intel Xeon)."]}